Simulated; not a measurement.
{"material": "amorphous Sb₁₉Ga₁₃Se₆₈", "family": "chalcogenide glasses", "design": {"Ge": 0, "As": 0, "Sb": 19, "Si": 0, "Ga": 13, "chalcogens": {"Se": 100}}, "nominal_atomic_percent": {"Sb": 19, "Ga": 13, "Se": 68.0}, "method": "One small cell of this glass, which a learned potential quenched from the melt. r²SCAN-D3 in the DFT code relaxed the atoms without spin, in a cell whose volume the potential had set, and HSE06 was run on the result. A gap lies between a cell's highest filled and lowest empty levels at Γ. The gap without tail states leaves about four orbitals per hundred atoms out of each band. The formation energy is from the elements' crystals, with no correction. The quench is many orders of magnitude faster than any real melt's, and the glass has no hydrogen or pores, so a deposited film may be denser or lighter. This composition may crystallise or unmix when it is really melted. In tests r²SCAN-D3 lowered the potential's resting cells by 20 to 75 meV/atom, so the potential's structures are approximate. No glass with Sb and without Ge was compared with measurements. In such selenides this potential has given Sb four Se at 2.72 Å, where measured Ge–Ga–Sb–Se glasses have three at 2.58 Å, so this network may be its artefact.", "check_against_measurements": "None of these values has been checked against measurements.", "atoms_in_the_cell": {"Ga": 10, "Sb": 16, "Se": 56}, "shows_crystalline_order": false, "formation_energy_ev_per_atom": -0.228, "relaxation": {"converged": true, "steps": 20, "energy_change_ev": -3.518, "largest_force_left_ev_per_angstrom": 0.054}, "structure_from_the_learned_potential": {"cubic_cell_side_angstrom": 13.331, "positions_angstrom": {"Ga": [[5.719, 10.296, 3.312], [0.895, 11.963, 10.839], [5.927, 11.242, 13.035], [2.943, 8.412, 4.145], [12.202, 10.595, 0.021], [5.935, 9.123, 10.02], [7.291, 3.127, 4.061], [7.364, 2.686, 10.873], [6.163, 1.176, 1.176], [5.464, 9.232, 6.812]], "Sb": [[4.301, 8.282, 0.515], [5.203, 2.844, 7.882], [3.648, 4.485, 2.423], [9.898, 4.926, 11.349], [1.916, 1.022, 8.068], [9.18, 10.206, 11.728], [2.6, 8.304, 8.628], [12.08, 12.115, 7.788], [8.628, 4.678, 7.378], [12.747, 10.834, 3.988], [4.185, 1.232, 11.297], [10.484, 2.001, 8.954], [12.852, 0.532, 1.579], [8.347, 12.697, 3.809], [0.414, 3.398, 3.586], [13.026, 7.549, 6.324]], "Se": [[0.677, 7.694, 3.91], [4.249, 9.979, 11.659], [3.064, 12.428, 9.768], [3.991, 1.034, 6.49], [12.155, 5.128, 12.727], [5.817, 2.972, 12.785], [5.219, 2.099, 3.224], [1.222, 4.75, 1.506], [9.584, 2.32, 11.814], [6.515, 4.756, 5.736], [11.811, 8.573, 11.937], [0.374, 3.026, 6.995], [9.684, 10.022, 9.14], [6.683, 8.717, 4.866], [9.541, 12.849, 8.726], [8.664, 1.537, 5.186], [2.712, 4.28, 4.779], [1.806, 7.732, 13.242], [11.567, 2.708, 1.932], [7.54, 8.082, 11.407], [3.376, 10.223, 2.577], [11.117, 6.113, 3.367], [6.543, 1.06, 9.268], [11.231, 4.716, 9.147], [2.51, 6.328, 11.5], [7.008, 9.851, 1.314], [8.762, 6.181, 3.318], [11.706, 1.878, 6.581], [10.326, 7.739, 8.893], [5.047, 7.33, 8.46], [13.131, 10.334, 9.466], [1.596, 1.142, 3.036], [11.15, 10.304, 5.992], [5.82, 12.436, 4.324], [8.386, 0.446, 1.468], [8.215, 4.241, 2.125], [8.722, 7.299, 7.23], [3.112, 9.673, 6.306], [1.599, 6.216, 7.493], [4.579, 6.846, 3.072], [4.772, 6.251, 12.121], [11.455, 7.109, 0.458], [7.2, 4.823, 9.639], [11.245, 9.838, 2.12], [10.853, 12.29, 12.396], [1.969, 1.603, 12.755], [12.891, 0.784, 10.094], [1.135, 11.339, 13.156], [11.639, 5.417, 5.572], [0.353, 2.642, 11.466], [6.335, 10.781, 8.351], [11.592, 13.136, 3.765], [7.41, 12.11, 11.423], [1.045, 12.462, 6.481], [3.345, 3.225, 9.674], [4.447, 12.931, 0.551]]}}, "structure_relaxed_by_dft": {"cubic_cell_side_angstrom": 13.331, "positions_angstrom": {"Ga": [[5.511, 10.779, 3.15], [0.867, 11.852, 10.958], [5.836, 11.227, 12.774], [2.815, 8.585, 4.289], [12.303, 10.372, 13.238], [5.747, 8.983, 10.065], [7.474, 3.105, 3.993], [7.277, 2.686, 10.566], [6.391, 1.206, 0.852], [5.369, 9.565, 6.893]], "Sb": [[4.36, 8.396, 0.801], [4.927, 2.431, 7.643], [4.036, 4.831, 2.944], [10.161, 4.741, 11.272], [1.659, 0.657, 8.124], [9.259, 10.263, 11.701], [2.574, 8.404, 8.605], [11.714, 11.306, 7.765], [8.409, 4.808, 7.21], [12.679, 10.643, 3.718], [4.04, 1.188, 11.299], [10.04, 2.3, 8.327], [12.696, 1.117, 1.834], [8.668, 12.815, 3.522], [1.062, 3.255, 4.139], [12.897, 7.685, 6.546]], "Se": [[0.598, 7.803, 4.069], [4.094, 9.853, 11.742], [2.914, 12.273, 9.791], [3.652, 0.462, 6.488], [12.193, 4.728, 12.911], [5.903, 2.981, 12.595], [5.455, 1.854, 3.065], [1.582, 4.844, 2.158], [9.524, 2.198, 11.332], [6.462, 4.644, 5.559], [12.138, 8.351, 11.784], [0.297, 2.915, 6.83], [9.513, 9.881, 9.014], [6.767, 9.907, 5.003], [9.818, 12.907, 8.421], [8.649, 1.46, 5.255], [3.267, 4.127, 5.297], [2.038, 7.224, 0.076], [11.956, 3.266, 3.075], [7.19, 7.859, 11.617], [3.203, 10.277, 2.502], [10.895, 6.73, 3.618], [6.412, 0.904, 9.214], [11.627, 4.248, 9.166], [3.268, 6.341, 11.583], [6.843, 10.054, 1.306], [8.627, 6.447, 3.312], [11.562, 2.056, 6.181], [10.125, 7.616, 8.764], [4.993, 7.408, 8.259], [13.124, 10.023, 9.708], [1.578, 0.891, 3.242], [10.864, 10.071, 5.54], [5.848, 13.04, 4.127], [8.678, 0.793, 1.292], [8.411, 4.372, 2.184], [8.471, 7.381, 7.044], [2.978, 9.895, 6.341], [1.41, 6.287, 7.777], [4.7, 7.233, 3.616], [5.525, 6.153, 12.218], [11.858, 6.904, 0.422], [7.071, 4.807, 9.448], [11.163, 9.617, 1.896], [10.974, 12.066, 12.165], [1.961, 1.852, 12.848], [12.914, 0.569, 10.135], [1.078, 11.456, 13.28], [11.591, 5.608, 5.656], [0.388, 2.487, 11.276], [6.158, 10.846, 8.685], [11.448, 13.049, 3.644], [7.547, 12.152, 11.439], [0.332, 12.379, 6.497], [2.954, 2.957, 9.3], [4.554, 13.027, 0.382]]}}, "run_times": ["a learned potential's quench at 0.5 K/ps in LAMMPS, 4 melts to a run, 4 runs (400 atoms): 5,895 to 6,085 s each on 4 vCPUs (AMD EPYC).", "a learned potential's quench of 6 small cells in LAMMPS (81 atoms): 250 s on 4 vCPUs (AMD EPYC).", "r²SCAN-D3 relaxation, 6 runs (81 to 82 atoms): 182 to 707 s each on 16 vCPUs (AMD EPYC, Intel Xeon).", "r²SCAN-D3 single point, 6 runs (81 to 82 atoms): 9 to 19 s each on 16 vCPUs (AMD EPYC, Intel Xeon).", "HSE06 single point, 6 runs (81 to 82 atoms): 28 to 120 s each on 16 vCPUs (AMD EPYC, Intel Xeon)."]}